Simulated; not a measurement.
{"formula": "Tl3CrNp2Te6", "space_group": "C2/m", "property": "band gap", "method": {"name": "HSE06, without phonons or spin–orbit coupling", "program": "dft", "known_error": "In our tests HSE06 left no gap in two magnets that are measured to have one of about 1 eV or more."}, "notes": ["The calculation keeps the crystal's symmetry, so it could miss a gap that needs orbitals or charges to order, or atoms to pair.", "The remaining notes are on the crystal's structure and ground state.", "A partly filled 5f shell has several states in r²SCAN, and a calculation can end in one that is up to 0.1 eV per atom above the lowest, with another gap and another ranking of the magnetic orders. In our tests, r²SCAN's volumes for metals with moments on uranium, plutonium or americium ran from 6% too small to 15% too large.", "The ground state's moments on neptunium are the spins alone, without the orbital moments that spin–orbit coupling brings. The real moments on neptunium, and their order, may be quite different, and in many such metals they vanish.", "DFT can miss strong correlation in the 5f bands of neptunium, so the real states at the Fermi level may be quite different.", "r²SCAN+rVV10 can give a metal moments that are too large, or that the real one lacks, and can choose the wrong order."], "caution": "The crystal's structure or ground state is in some doubt; see the notes after the results.", "values": {"band_gap_eV": 0.0}, "structure": {"cell": {"a": 7.565, "b": 13.195, "c": 8.398, "beta": 107.77}, "sites": [["Tl", "2a", 0, 0, 0], ["Tl", "4g", 0, 0.3191, 0], ["Cr", "2d", 0, 0.5, 0.5], ["Np", "4h", 0, 0.1626, 0.5], ["Te", "4i", 0.2671, 0, 0.7207], ["Te", "8j", 0.2184, 0.347, 0.7054]], "relaxed_in": "r²SCAN+rVV10", "starting_structure": "a calculated one from the Alexandria database"}, "ground_state": {"method": "r²SCAN+rVV10", "program": "dft", "energy_above_hull_meV_per_atom": 48, "band_gap_eV": 0.0, "band_gap_with_spin_orbit_eV": 0.0, "magnetic_order": "ferromagnetic", "kind_of_order_is_decided_in_this_method": false}, "notes_on_the_results": {"notes": ["The valence and conduction bands overlap, by at least 0.08 eV.", "It isn't counted as a half-metal in HSE06: the minority spin has a gap of 1.28 eV, but the Fermi level lies at or beyond its lower edge.", "The remaining notes are on the crystal's structure and ground state.", "The magnetic order is undecided, since an order that lay near or below parallel spins in rougher runs has no final run on this structure.", "A distortion to a lower symmetry strains the crystal by up to 0.7% and shifts atoms by up to 0.02 Å, which is averaged out in the structure that is given.", "The ground state's bands, in r²SCAN+rVV10, touch or overlap only slightly, and that functional can close a real gap.", "Spin–orbit coupling takes the ground state's density of states at the Fermi level from 0.09 to 0.16 per eV per atom."]}, "run_times": {"this_property": ["HSE06 single point with band energies, with its SCF unconverged (12 atoms, 48 k-points, bands at 13 k-points, spin-polarised): 2.7 min on 32 vCPUs (Intel Xeon).", "HSE06 single point with band energies, 4 runs (12 atoms, 48 k-points, bands at 13 k-points, spin-polarised): 57 to 64 min each on 32 vCPUs (Intel Xeon), summing to 4.0 h.", "PBEsol+U single point, 3 runs (12 atoms, 8 k-points, spin-polarised): 20 s to 2.9 min each on 4 vCPUs (Intel Xeon), summing to 5.2 min.", "PBEsol+U search for the lowest filling of the orbitals (12 atoms, 8 k-points, spin-polarised, light settings): 3.3 min on 4 vCPUs (Intel Xeon).", "Together these used 130 vCPU-hours."]}}